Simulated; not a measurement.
{"formula": "TaNb2Mo5", "space_group": "I4/mmm", "property": "optical response and colour of a metal", "method": {"name": "r²SCAN", "program": "dft", "known_error": "In our tests on 21 metals, its reflectance near 633 nm missed the measured one by 4 percentage points in the median, but by 19 to 28 in copper, TiN and AuAl₂, and in an earlier test by 38 in VN."}, "notes": ["The spectrum is that of independent particles, without local fields or spin–orbit coupling. The free electrons' damping isn't calculated, but taken as 0.1 eV. The transitions between bands are smeared by 0.1 eV, and their lifetimes, which would smooth peaks and dips, are left out.", "A reflectance is a flat surface's at normal incidence, and the colour is that of its mirror reflection in daylight. They and ε are means over polarisations. The film is free-standing and has that mean ε, and the sunlight is AM1.5G. The sphere is far smaller than the wavelength, and a value for a range is a mean over photon energy.", "The lowest plasmon is taken as the first energy at which ε₁ rises through zero with an ε₂ under 2, or under 5 if that zero is sharp. The strongest peak of energy loss can lie far higher. Over 8 eV ε₁ often grazes zero, so the plasmon can be many eV wide, and another zero could have counted. Its energy hasn't been tested against measurement."], "values": {"unscreened_plasma_energy_of_free_electrons_eV": 7.68, "least_unscreened_plasma_energy_over_polarisations_eV": 7.43, "polarisation_of_plasmon_and_onset": "none, as they are those of the mean ε", "lowest_plasmon_eV": 11.07, "interband_onset_eV": null, "reflectance_percent": {"450 nm": 59, "550 nm": 55, "633 nm": 58, "650 nm": 59}, "permittivity_at_633_nm": {"ε1": -3.0, "ε2": 22}, "interband_ε2": {"0.5 eV": 29, "0.75 eV": 33, "1 eV": 32, "1.25 eV": 35, "1.5 eV": 34, "2 eV": 22, "3 eV": 21, "5 eV": 19}, "plasmonic_quality_−ε1/ε2_at_633_nm": 0.13, "colour_CIELAB": {"L*": 80, "a*": 1, "b*": -2, "C*": 2}, "sunlight_absorbed_by_an_opaque_piece_percent": 33, "daylight_through_a_10_nm_film_percent": 18, "width_of_hyperbolic_range_eV": 0.0, "absorption_of_a_small_sphere_in_water_um2_per_um3": {"400 to 700 nm": 11, "700 to 1350 nm": 3.7}, "mean_interband_ε2_from_800_to_2500_nm": 33}, "structure": {"cell": {"a": 4.528, "c": 12.796}, "sites": [["Ta", "2a", 0, 0, 0], ["Nb", "4e", 0, 0, 0.249], ["Mo", "2b", 0, 0, 0.5], ["Mo", "8g", 0, 0.5, 0.1237]], "relaxed_in": "r²SCAN", "starting_structure": "a calculated one from the Alexandria database"}, "ground_state": {"method": "r²SCAN", "program": "dft", "energy_above_hull_meV_per_atom": 20, "magnetic_order": "none"}, "notes_on_the_results": {"notes": ["The free electrons' plasma energy is 7.68 eV (7.8 across c and 7.4 along c). The mean ε₁ first rises through zero at 2.10 eV, but with an ε₂ of 23 that is too damped to count as a plasmon. The lowest zero that is sharp, or has little loss, is the plasmon at 11.07 eV.", "Up to 8 eV, the mean ε₂ of the transitions between bands has a local peak of 24 at 4.2 eV. It is already over 1 at 0.3 eV, the lowest energy that is looked at, so no onset is given. A clear window, in which it stays under 1 just above the plasmon, is looked for only where the plasmon lies under 5 eV.", "The absorption of a small sphere of it in water has no strong, clear peak between 0.5 and 5 eV, but rises to 26 μm² per μm³ by 5 eV. The sphere's plasmon needs ε₁ near −3.5 and a small ε₂.", "From 3.35 eV to 3.51 eV, ε₁ is negative for one polarisation and positive for another, and that is the widest of several such stretches. But to count as hyperbolic it has to be larger in size than ε₂ in both, and no such range is 0.05 eV wide. Within that stretch it comes nearest at 3.42 eV, where ε is 0.50 + 18i across c and −0.47 + 19i along c."]}, "run_times": {"this_property": ["r²SCAN single point with independent-particle optics (8 atoms, 512 k-points, 136 bands, k·p interpolation between the k-points): 94 s on 4 vCPUs (AMD EPYC)."]}}